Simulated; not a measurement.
{"formula": "LaRhBN", "space_group": "P4/nmm", "property": "electron–phonon coupling and superconductivity", "method": {"name": "Harmonic phonons and their coupling to the electrons by linear response in r²SCAN, without spin–orbit coupling, and then the isotropic Eliashberg equations, with an assumed μ* of 0.13, the conventional value (arXiv:cond-mat/9604124), which we take at the phonons' root mean square energy", "program": "dft", "known_error": "In our tests on 39 superconductors it gave 0.3 to 5.5 times the measured transition temperature, and typically 1.3 times, on 20 its λ was typically 1.5 times the value inferred from experiment, and a few metals that hardly superconduct, or don't, got transitions of up to 12 K."}, "notes": ["The mesh of phonons stands for a supercell 12 Å wide. The electrons' smearing of 0.4 eV, with which the phonons were calculated, can hide a weak charge-density wave. For the sums over the Fermi surface, the phonons and their coupling were interpolated onto a much denser mesh.", "A transition temperature of zero means that none was found down to 0.1 K."], "caution": "Some of these results are doubtful; see the notes after them.", "values": {"electron_phonon_coupling_lambda": 0.29, "lambda_by_the_element_that_moves": {"La": 0.09, "Rh": 0.07, "B": 0.07, "N": 0.06}, "three_lowest_branches_share_of_lambda_percent": 22, "most_strongly_coupled_share_of_the_zone_that_gives_half_of_lambda_percent": 34, "superconducting_temperature_K": 0.0, "superconducting_temperature_at_other_mu_star_K": {"0.10": 0, "0.16": 0}, "superconducting_temperature_anisotropic_K": 0.0, "sommerfeld_coefficient_with_phonon_enhancement_mJ_per_K2_per_mol_of_formula_units": 2.4, "states_of_both_spins_at_fermi_level_per_eV_per_atom": 0.2, "plasma_energy_eV": 3.9, "root_mean_square_fermi_speed_1e6_m_per_s": 0.64, "coupling_weighted_logarithmic_mean_phonon_energy_meV": 26, "coupling_weighted_root_mean_square_phonon_energy_meV": 44, "lambda_times_mean_square_phonon_energy_meV2": 560, "phonon_energy_below_which_half_of_lambda_lies_meV": 24, "highest_phonon_energy_meV": 120}, "structure": {"origin_choice": 2, "cell": {"a": 3.878, "c": 7.48}, "sites": [["La", "2c", 0.25, 0.25, 0.3257], ["Rh", "2a", 0.75, 0.25, 0], ["B", "2c", 0.25, 0.25, 0.8557], ["N", "2c", 0.25, 0.25, 0.66]], "relaxed_in": "r²SCAN", "starting_structure": "a calculated one from the Open Quantum Materials Database"}, "ground_state": {"method": "r²SCAN", "program": "dft", "energy_above_hull_meV_per_atom": 0, "magnetic_order": "none"}, "notes_on_the_results": {"notes": ["With an eighth of the points on the mesh for the Fermi surface, λ comes out within 1%. The full mesh's density of states is within 3% of the converged one. The phonons' own mesh wasn't refined. At q = (0.5, 0, 0), q = (0.5, 0, 0.5), q = (0.5, 0.5, 0) and q = (0.5, 0.5, 0.5) in the reciprocal axes of the cell that is given, where a distortion would double the primitive cell, the phonons are merely interpolated, so an instability there could be missed."]}, "run_times": {"this_property": ["r²SCAN single point, 2 runs (8 atoms): 7 s (72 k-points) and 14 s (810 k-points) on 4 vCPUs (Intel Xeon).", "r²SCAN relaxation (8 atoms, 384 k-points, 2 steps): 13 s on 4 vCPUs (Intel Xeon).", "r²SCAN DFPT electron–phonon coupling with its ground state, Boltzmann resistivity and Eliashberg equations (8 atoms, 486 k-points, 18-point q-mesh, 9,216-point fine k- and q-mesh): 22 min on 60 vCPUs (Intel Xeon).", "Together these used 22 vCPU-hours."]}}